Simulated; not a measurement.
{"formula": "Fe9(PO4)8", "space_group": "P-1", "property": "refractive index and optical absorption", "method": {"name": "r²SCAN+U by independent particles, moved to HSE06's gap, without excitons, local fields, phonons or spin–orbit coupling", "program": "dft", "known_error": "We have no test on magnets, and in our tests on 54 other crystals with direct gaps over 1.2 eV, it missed the refractive index measured below the gap by 3% on average."}, "notes": ["In a magnet one shift for all transitions is crude, and those within an ion's own shell, which colour many such crystals, are missing.", "The onsets share the error of HSE06's gap. In our tests on 44 magnetic insulators of 3d metals, HSE06 missed the measured gap, mostly an edge of absorption, by 0.7 eV on average, and was usually too wide.", "The remaining notes are on the crystal's structure and ground state.", "In our tests on oxides, the gap in r²SCAN with a U missed measured ones by 0.5 eV on average, and was about as often too wide as too narrow.", "r²SCAN+U can choose the wrong magnetic order, or give one to a crystal that really has none."], "caution": "Some of these results are doubtful; see the notes after them.", "structure": {"cell": {"a": 8.732, "b": 8.794, "c": 9.608, "alpha": 112.72, "beta": 104.91, "gamma": 98.99}, "sites": [["Fe", "1a", 0, 0, 0], ["Fe", "1e", 0.5, 0.5, 0], ["Fe", "1f", 0.5, 0, 0.5], ["Fe", "2i", 0.164, 0.7877, 0.5169], ["Fe", "2i", 0.2086, 0.3594, 0.4198], ["Fe", "2i", 0.3157, 0.7762, 0.0727], ["P", "2i", 0.1358, 0.5465, 0.6952], ["P", "2i", 0.1622, 0.949, 0.2635], ["P", "2i", 0.3132, 0.1087, 0.8866], ["P", "2i", 0.4287, 0.6223, 0.3438], ["O", "2i", 0.0096, 0.3855, 0.2846], ["O", "2i", 0.0732, 0.3494, 0.5749], ["O", "2i", 0.0952, 0.8124, 0.0841], ["O", "2i", 0.1193, 0.1132, 0.2675], ["O", "2i", 0.1026, 0.893, 0.3741], ["O", "2i", 0.2572, 0.5839, 0.8587], ["O", "2i", 0.2257, 0.6167, 0.6017], ["O", "2i", 0.2223, 0.0375, 0.9739], ["O", "2i", 0.2286, -0.0111, 0.7019], ["O", "2i", 0.3174, 0.2936, 0.9224], ["O", "2i", 0.3517, 0.975, 0.2992], ["O", "2i", 0.3416, 0.4472, 0.3215], ["O", "2i", 0.3607, 0.763, 0.4479], ["O", "2i", 0.3851, 0.3281, 0.5719], ["O", "2i", 0.3941, 0.633, 0.1808], ["O", "2i", 0.506, 0.9001, 0.0713]], "relaxed_in": "r²SCAN+U (U = 2.5 eV on Fe)", "starting_structure": "a calculated one from the Materials Project"}, "values": {"refractive_index_at_long_wavelengths": 1.83, "electronic_permittivity": 3.34, "refractive_index_at_589_nm": 1.86, "refractive_index_at_589_nm_by_polarisation": {"at 34° from b": 1.72, "at 29° from c": 1.91, "at 61° from c": 1.94}, "birefringence_at_long_wavelengths": 0.046, "birefringence_at_589_nm": 0.226, "abbe_number": null, "onset_of_direct_absorption_at_1_per_μm_eV": 1.95, "onset_above_band_gap_eV": 0.4, "onset_of_direct_absorption_at_10_per_μm_eV": 3.12, "direct_absorption_at_589_nm_per_μm": 0.77, "efficiency_of_an_ideal_solar_cell_0.5_μm_thick_by_direct_absorption_percent": 15.1}, "ground_state": {"method": "r²SCAN+U", "program": "dft", "energy_above_hull_meV_per_atom": 78, "magnetic_order": "ferrimagnetic"}, "notes_on_the_results": {"notes": ["Every transition is moved up by 0.52 eV, which makes the least direct gap 1.63 eV, as in HSE06. The band gap in HSE06 is 1.55 eV, and without a phonon or the flip of a spin nothing is absorbed between the two.", "The transition across r²SCAN+U's least direct gap, at Γ, is forbidden or nearly so: its Kane energy 2|p|²/m is under 0.01 eV. No transition at that point up to 3.0 eV higher has a mean Kane energy of 1 eV.", "Direct absorption that is under 1 per μm, but can still matter in a thick piece, begins at the least direct gap of 1.63 eV.", "Some polarisation reaches 1 per μm at 1.64 eV, but from 1.73 to 1.94 eV none does, and only at 2.89 eV do they all. The first polarisation lies at 46° from c and the last at 20° from b, 82° apart. In between, the strongest absorption falls back to 0.02 per μm, at 1.90 eV.", "Up to 9 eV, the mean ε₂, smoothed by 0.1 eV, has peaks of 0.33 at 2.0 eV, 0.32 at 2.4 eV, 1.8 at 4.0 eV and 1.0 at 7.4 eV.", "Light of 589 nm lies above the direct gap, so the index there is the real part of a complex one, which we haven't tested and which can change fast with the wavelength. The mean index doesn't rise from 656 nm to 486, where it is 1.96 and 1.93, so it has no Abbe number.", "Sunlight (AM1.5G) offers 27.1 mA/cm² above the band gap of 1.55 eV, of which a film 500 nm thick on a mirror, with no reflection at its front, absorbs 13.3 by direct transitions. With only the radiative loss of a perfect absorber with that gap, a film's efficiency would be 15.1%.", "A weaker band lies below the main absorption, and the onset at 1 per μm may be either's.", "The remaining notes are on the crystal's structure and ground state.", "The crystal's relaxation moved far from the starting structure."]}, "run_times": {"this_property": ["HSE06 single point with band energies (49 atoms, 18 k-points, bands at 6 k-points, spin-polarised): 5.5 min on 32 vCPUs (Intel Xeon).", "r²SCAN+U single point with independent-particle optics (49 atoms, 96 k-points, 374 bands, k·p interpolation between the k-points, spin-polarised): 9.8 min on 16 vCPUs (Intel Xeon).", "r²SCAN+U single point with independent-particle optics (49 atoms, 96 k-points, 1 k-point for the optics, 107 empty bands, spin-polarised): 19 min on 16 vCPUs (Intel Xeon).", "Together these used 11 vCPU-hours."]}}